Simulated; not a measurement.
{"formula": "Ta2NbW3Mo6", "space_group": "Immm", "property": "relaxed structure and formation energy", "method": {"name": "r²SCAN", "program": "dft", "known_error": "On alloys and other crystals with few anions or none in our tests, it missed measured formation enthalpies by 0.05 eV per atom and volumes by 1.5% on average. Its competing phases and elements may have used any of our builds. Put on one zero, their energies agreed within 0.13 meV per atom in nine of ten, but about one magnetic run in fifty ended in another state."}, "notes": ["A learned potential took the relaxation's first steps, and DFT finished it. No distortion of lower symmetry was looked for, except any that an order of spins or orbitals brings, so the crystal may be unstable against one.", "The values with spin–orbit coupling rest on a further run, with no atom moved. All the others leave it out.", "The hull is built from a list of measured and predicted phases of these elements, in the same method. Most of those were relaxed by a learned potential and then loosely by DFT, which in a few left the potential's cell as it was.", "In our tests the cohesive energies of 22 transition metals missed by 0.4 eV per atom on average, and a compound carries its elements' errors in proportion.", "The states at the Fermi level are averaged over about 0.1 eV.", "A label such as W1 counts that element's sites, in the structure's order.", "The formation energy is relative to bcc Ta, bcc Nb, bcc W and bcc Mo.", "Our list of phases has no other structure of this formula, so none was compared."], "values": {"formation_energy_eV_per_atom": -0.129, "energy_above_hull_meV_per_atom": 3, "cohesive_energy_eV_per_atom": 6.8, "band_gap_eV": 0.0, "states_at_fermi_level_per_eV_per_atom": 0.47, "unenhanced_sommerfeld_coefficient_mJ_per_K2_per_mol_of_atoms": 1.11, "density_g_per_cm3": 13.53, "volume_Å3_per_atom": 16.17, "magnetic_order": "none", "formation_energy_with_spin_orbit_eV_per_atom": -0.127, "band_gap_with_spin_orbit_eV": 0.0, "states_at_fermi_level_with_spin_orbit_per_eV_per_atom": 0.46, "dimensions_of_bonding": 3, "is_polar": false, "nearest_neighbours_Å": {"W–Mo": 2.75, "Nb–Mo": 2.76, "Ta–Mo": 2.76}, "neighbours": {"Ta": "8 Mo at 2.76 Å and 6 W (4 at 3.18 and 2 at 3.19 Å)", "Nb": "8 Mo at 2.76 Å and 6 W at 3.19 Å", "W1": "8 Mo at 2.76 Å, 4 Ta at 3.18 Å and 2 Nb at 3.19 Å", "W2": "8 Mo (2 at 2.75, 4 at 2.76 and 2 at 2.77 Å), 4 Ta (2 at 3.18 and 2 at 3.19 Å) and 2 Nb at 3.19 Å", "Mo1": "2 Nb at 2.76 Å, 2 Ta at 2.76 Å, 4 W (2 at 2.76 and 2 at 2.77 Å) and 6 Mo (5 at 3.18 and 1 at 3.20 Å)", "Mo2": "4 W (1 at 2.75 and 3 at 2.76 Å), 1 Nb at 2.76 Å, 3 Ta at 2.76 Å and 6 Mo (3 at 3.18 and 3 at 3.19 Å)"}, "lowest_mixture_of_other_formulas": [{"formula": "Ta2W3Mo4", "space_group": "P-3m1", "share_of_atoms": 0.5, "formation_energy_eV_per_atom": -0.131, "structure_is_from": "Alexandria"}, {"formula": "NbWMo2", "space_group": "Fm-3m", "share_of_atoms": 0.333, "formation_energy_eV_per_atom": -0.107, "structure_is_from": "OQMD"}, {"formula": "TaMo2", "space_group": "I4/mmm", "share_of_atoms": 0.167, "formation_energy_eV_per_atom": -0.182, "structure_is_from": "OQMD"}], "energy_above_that_mixture_meV_per_atom": 3}, "structure": {"cell": {"a": 4.505, "b": 6.377, "c": 13.514}, "sites": [["Ta", "4i", 0, 0, 0.3335], ["Nb", "2a", 0, 0, 0], ["W", "2d", 0.5, 0, 0.5], ["W", "4j", 0.5, 0, 0.1675], ["Mo", "4h", 0, 0.2506, 0.5], ["Mo", "8l", 0, 0.2497, 0.1665]], "relaxed_in": "r²SCAN", "before_relaxation": {"source": "a calculated one from the Alexandria database", "space_group": "Immm", "cell": {"a": 4.528, "b": 6.388, "c": 13.586}, "sites": [["Ta", "4i", 0, 0, 0.3335], ["Nb", "2a", 0, 0, 0], ["W", "2d", 0.5, 0, 0.5], ["W", "4j", 0.5, 0, 0.1673], ["Mo", "4h", 0, 0.2504, 0.5], ["Mo", "8l", 0, 0.2499, 0.1665]]}}, "notes_on_the_results": {"notes": ["The relaxed crystal is itself among the listed phases, one from Alexandria.", "No lower state came from starting with parallel spins."]}, "run_times": {"relaxation_and_ground_state": ["The learned potential PET-MAD, first guess at the structure, which DFT may not use (12 atoms): 11 s on 4 vCPUs (AMD EPYC).", "r²SCAN single point, 4 runs (12 atoms): from 10 s (160 k-points, light settings) to 19 s (160 k-points, spin-polarised, light settings) on 4 vCPUs (AMD EPYC), summing to 60 s.", "r²SCAN single point (12 atoms, 480 k-points): 14 s on 16 vCPUs (AMD EPYC).", "r²SCAN relaxation, 2 runs (12 atoms): 11 s (192 k-points, 5 steps) and 14 s (480 k-points, 4 steps) on 16 vCPUs (AMD EPYC).", "r²SCAN single point with band energies (12 atoms, 240 k-points, bands at 220 k-points): 15 s on 16 vCPUs (AMD EPYC).", "r²SCAN single point with density of states (12 atoms, 135 k-points, 1,080-point k-mesh for the density of states): 13 s on 16 vCPUs (AMD EPYC).", "r²SCAN+SOC single point with density of states (12 atoms, 135 k-points, 1,080-point k-mesh for the density of states): 44 s on 16 vCPUs (AMD EPYC).", "Together these used 34 vCPU-minutes."]}}